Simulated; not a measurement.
{"formula": "BaDyCuTe3", "space_group": "Cmcm", "property": "lattice thermal conductivity", "of": {"temperature_K": 300}, "method": {"name": "the phonons' Boltzmann equation with three-phonon, four-phonon and isotope scattering, and wave-like tunnelling between branches, on forces from r²SCAN+rVV10", "program": "Our DFT code, phono3py 4.13 and FourPhonon 1.3, with our own scripts for the force constants", "known_error": "In our test of r²SCAN near 300 K on 44 crystals that are bonded in three dimensions, it lay typically 13% above single crystals' measured values and 50% above polycrystals', and one in ten was off by a factor of 2."}, "notes": ["The crystal is taken as perfectly ordered, and any mixing of its elements on one kind of site, as in a solid solution, would usually lower the conductivity, and greatly if their masses differ widely.", "The conductivity is a mean over directions, for the perfect lattice as it is at 0 K, whether or not that survives to this temperature.", "The force constants were fitted to the forces in 118 randomly displaced supercells, with Born charges found by perturbation theory in our DFT code with r²SCAN.", "The strongest bonds set the cubic forces' share, which says little of a loosely held atom.", "The carriers' medians are weighted by the heat that each mode carries, and that of the free path needn't be the product of the other two. These medians follow whichever modes still carry the heat, so more scattering can raise them.", "The carriers' speed along a direction is only its part that way, and the figures that name no direction are of the mean.", "Branches are counted from the lowest at each wavevector.", "The phonons' mesh has 750 wavevectors, and a listed mode's share of the heat is that of all its equivalent wavevectors together. The modes nearest Γ also stand for the longer waves that the mesh misses, so their shares, and those of the lowest frequencies, depend on the mesh.", "Tunnelling between branches is in the conductivity, and is left out of the shares of the heat and of the medians.", "The 4f levels of Dy, which scatter phonons and hold heat in a real crystal, are left out.", "An element's sites are numbered in the order in which the structure lists them.", "Wavevectors q are in the reciprocal axes of the conventional cell. After ≡ comes the shortest equivalent one.", "Our tests of these vibrations against measurement had no crystal with a partly filled 4f shell in the core.", "The values leave out spin–orbit coupling.", "The remaining notes are on the crystal's structure and ground state.", "Dy is calculated as trivalent, with its 4f electrons held in the core, so their moment and levels are left out. Its PAW file is pslibrary's, regenerated with an added f projector that was set by agreement with VASP.", "r²SCAN+rVV10 puts Cu's and Ag's filled d levels too high, so such a compound's gap is typically 0.6 to 1.1 eV too narrow, and can close.", "With spin–orbit coupling a gap in r²SCAN+rVV10 is usually too narrow, so it needn't be nearer the real one than the gap without.", "The ground state's values with spin–orbit coupling are our DFT code's without it, plus the changes that VASP finds in r²SCAN, since our DFT code can't add it with our PAW files that hold 4f electrons in the core."], "caution": "Some of these results are doubtful; see the notes after them.", "structure": {"cell": {"a": 4.401, "b": 14.794, "c": 11.325}, "sites": [["Ba", "4c", 0, 0.2507, 0.25], ["Dy", "4a", 0, 0, 0], ["Cu", "4c", 0, 0.5331, 0.25], ["Te", "4c", 0, 0.9305, 0.25], ["Te", "8f", 0, 0.3628, 0.5609]], "relaxed_in": "r²SCAN+rVV10", "starting_structure": "a calculated one from the Materials Project"}, "values": {"conductivity_W_per_m_K": 1.6, "conductivity_by_axis_W_per_m_K": {"a": 2.5, "b": 1.0, "c": 1.3}, "isotopically_pure_conductivity_W_per_m_K": 1.6, "conductivity_in_100_nm_grains_W_per_m_K": 1.2, "conductivity_by_axis_within_one_100_nm_grain_W_per_m_K": {"a": 1.9, "b": 0.66, "c": 1.1}, "frequency_below_which_heat_is_carried_in_100_nm_grains_cm-1": {"50%": 40, "90%": 98}, "percent_of_heat_by_the_lowest_three_branches_in_100_nm_grains": 55, "lattice_thermal_diffusivity_mm2_per_s": 1.2, "isochoric_heat_capacity_MJ_per_m3_K": 1.32, "heat_carriers": {"median_free_path_nm": 19, "median_speed_km_per_s": 1.6, "median_lifetime_ps": 12, "percent_of_heat_capacity_that_carries_half_the_heat": 1.7}, "heat_carriers_along_the_best_direction": {"median_speed_km_per_s": 1.4, "median_lifetime_ps": 12, "percent_of_heat_capacity_that_carries_half_the_heat": 1.2}, "heat_carriers_along_the_worst_direction": {"median_speed_km_per_s": 1.4, "median_lifetime_ps": 25, "percent_of_heat_capacity_that_carries_half_the_heat": 0.19}, "frequency_below_which_heat_is_carried_cm-1": {"50%": 34, "90%": 89}, "percent_of_heat_by_frequency_cm-1": {"0 to 20": 23, "20 to 40": 36, "40 to 60": 20, "60 to 80": 8, "80 to 100": 5, "100 to 120": 4, "over 120": 3}, "percent_of_heat_by_branch": {"1": 20, "2": 23, "3": 22, "4": 4, "5": 5, "6": 2, "7 to 36": 25}, "modes_that_carry_the_most_heat": [{"branch": 3, "at": "q = (0, 1/5, 0)", "equivalent_wavevectors": 2, "frequency_cm-1": 13, "speed_km_per_s": 2.9, "lifetime_ps": 130, "percent_of_heat": 3.4}, {"branch": 3, "at": "q = (1/15, 0, 0)", "equivalent_wavevectors": 2, "frequency_cm-1": 18, "speed_km_per_s": 3.5, "lifetime_ps": 73, "percent_of_heat": 3.3}, {"branch": 2, "at": "q = (1/15, 1/5, 0)", "equivalent_wavevectors": 4, "frequency_cm-1": 12, "speed_km_per_s": 1.7, "lifetime_ps": 150, "percent_of_heat": 2.8}, {"branch": 3, "at": "q = (1/15, 1/5, 0)", "equivalent_wavevectors": 4, "frequency_cm-1": 24, "speed_km_per_s": 3.5, "lifetime_ps": 25, "percent_of_heat": 1.9}, {"branch": 3, "at": "q = (1/15, 1/5, 1/5)", "equivalent_wavevectors": 8, "frequency_cm-1": 29, "speed_km_per_s": 2.9, "lifetime_ps": 15, "percent_of_heat": 1.6}, {"branch": 3, "at": "q = (1/15, 0, 1/5)", "equivalent_wavevectors": 4, "frequency_cm-1": 26, "speed_km_per_s": 3.1, "lifetime_ps": 22, "percent_of_heat": 1.5}, {"branch": 1, "at": "q = (0, 1/5, 1/5)", "equivalent_wavevectors": 4, "frequency_cm-1": 12, "speed_km_per_s": 1.7, "lifetime_ps": 58, "percent_of_heat": 1.2}, {"branch": 2, "at": "q = (1/15, 0, 1/5)", "equivalent_wavevectors": 4, "frequency_cm-1": 17, "speed_km_per_s": 2.0, "lifetime_ps": 42, "percent_of_heat": 1.1}], "heat_capacity_weighted_anharmonic_linewidth_percent_of_frequency": 2.4, "cubic_forces_at_classical_thermal_displacements_percent_of_harmonic": 21, "four_phonon_percent_of_heat_carrying_phonons_scattering": 12, "tunnelling_percent_of_conductivity": 8}, "ground_state": {"method": "r²SCAN+rVV10", "program": "our DFT code", "energy_above_hull_meV_per_atom": 0, "magnetic_order_without_4f_moments": "none"}, "notes_on_the_results": {"notes": ["The conductivity would be 14% higher without four-phonon scattering, and 2% lower in the relaxation-time approximation.", "Our own correction for the longest sound waves, which phono3py's mesh samples poorly, gives 9% of the conductivity.", "The grains' walls are taken to scatter every phonon. The conductivity in grains includes 0.13 W/(m K) of tunnelling, which was calculated again with the walls' scattering added to the modes' widths. The values by axis within one grain include tunnelling.", "Tunnelling isn't calculated again for the mean values without four-phonon scattering and with one isotope of each element, but is held at 0.13 W/(m K).", "By the fitted force constants, the lowest optical mode at Γ is 34 cm⁻¹, with 42% of its kinetic energy on Te (30% on Te2 and 12% on Te1), 33% on Dy and 25% on Ba; and the lowest mode of the waves that double the cell, at the zone-boundary point q = (1, 0, 0) ≡ (0, 1, 0), is 13 cm⁻¹, moving the atoms mostly along c, with 45% of its kinetic energy on Te (28% on Te2 and 17% on Te1), 33% on Dy and 21% on Ba. Under 40 cm⁻¹ the fit can be off by tens of cm⁻¹, and can hide a weak instability. A mode can be low because its atoms are heavy, so these shares needn't show which atom is held most loosely.", "A separate calculation of its harmonic spectrum, by frozen waves, found no imaginary mode at its own wavevectors.", "The remaining notes are on the crystal's structure and ground state.", "The ground state's band edges weren't searched for again with spin–orbit coupling, so its gap with that may be too wide."]}, "run_times": {"this_property": ["Drawing of randomly displaced supercells: 2 s on 4 vCPUs (AMD EPYC).", "Our DFT code, r²SCAN+rVV10 single point, 122 runs: from 14 s (36 atoms, 2×2×2 k-mesh) to 72 s (60 atoms, 2×2×2 k-mesh) on 16 vCPUs (AMD EPYC), summing to 62 min.", "Our DFT code, r²SCAN DFPT permittivity and Born charges with their ground state (12 atoms, 80 k-points, 320-point k-mesh for the field's response in a reduced basis): 5.9 min on 16 vCPUs (AMD EPYC).", "phono3py and FourPhonon, phonon Boltzmann transport with three-phonon scattering and randomly sampled four-phonon processes, after a fit of force constants to given forces (12 atoms, 750 three-phonon q-points): 4.3 min on 16 vCPUs (AMD EPYC).", "Together these used 19 vCPU-hours."]}}